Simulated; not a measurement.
{"material": "amorphous SiO₂/largely crystalline HfO₂ with an oxide layer of 50% Yb and 50% Zr, at 3.6×10¹⁴ cations/cm²", "family": "thinner and thicker dipole layers between amorphous silica and largely crystalline hafnia", "design": {"dopant": "Zr", "codopant": "Yb", "share": 50, "cations": 4}, "added_cations_1e14_per_cm2": {"Yb": 1.81, "Zr": 1.81}, "method": "Learned potentials made this structure. NEP89 quenched the two films, and PET-MAD relaxed them, and then, with every mass set to 25 u, melted the middle of the stack at 5000 K, held it at 3200 K for 4.5 ps, cooled it to 1400 K in 9 ps and then to 100 K, and relaxed it. r²SCAN in VASP at 420 eV (PAW, Γ point, dipole correction) then relaxed it for up to 12 steps, towards 0.12 eV/Å. Atoms tagged 0 stayed where the potentials put them, and those tagged 2 moved as one body. A threshold shift is the vacuum step of a blank, which is the same stack with a layer of HfO₂, less this stack's. The learned potential is poor for open 4f shells, so it melted Lu in place of Yb, and only the DFT relaxation tells the two apart. There Yb is trivalent, with its 4f electrons held in the core, so their levels are left out of the gap. Our DFT code has no PAW file of Eu, Gd or Yb with 4f in the core, so VASP calculated these cells. The undoped ones are our DFT code's. The blank's layer has as many cations as this one. What HSE06 adds to the blank is taken from a blank with eight. No cell was tested for whether bonds still join the silica to the hafnia.", "check_against_measurements": "At this dose the method failed its check. With La, Al and Y, mean shifts from the blank were 0.165 V off, where predicting no shift gives 0.166, though the three came out in the measured order. From the stack with no layer, which wasn't the check's zero, they were 0.05 V off. The measured values were interpolated or scaled from other doses, and the other elements and quantities are unchecked at this one. No measured shift was compared for Yb. No measured shift was compared for Zr.", "limits": "There is no silicon channel, gate metal or fixed charge, and the layer was put at the interface by hand. The potentials have no explicit long-range electrostatics. PET-MAD's energies favour large dipoles more than r²SCAN's do, so it probably exaggerates differences between layers. The slab's free faces can set its gap. The melt's height is fixed by an assumed volume for each oxide, which the added thickness mostly repeats.", "note": "This is one small glass. Its step scatters from glass to glass by 0.6 to 1.2 V, depending on the layer, so only the mean of many is a prediction. A state's shares are of its weight inside VASP's PAW spheres, and another division would give other shares.", "zero_of_the_shifts": "The blank only adds HfO₂ to HfO₂, which should shift nothing, yet its vacuum step lies 0.21 ± 0.05 V from that of the stack with no layer, for an unknown cause. So the zero of these shifts is unsure by about that much, and those from the blank were mostly more negative than the measured ones. This layer's mean shift is negative from the blank and positive from the stack with no layer, so the calculation doesn't show which way it moves a threshold.", "threshold_shift_of_all_cells_V": {"mean": -0.121, "standard_error": 0.069, "cells": 128, "mean_from_the_stack_with_no_layer": 0.092}, "r2SCAN": {"vacuum_step_hafnia_less_silica_eV": -1.304, "slab_gap_eV": 4.267, "highest_filled_state_shares": {"O": 0.94, "Si": 0.0, "Hf": 0.04, "Yb": 0.01, "Zr": 0.01}, "lowest_empty_state_shares": {"O": 0.11, "Si": 0.0, "Hf": 0.87, "Yb": 0.0, "Zr": 0.02}, "threshold_shift_V": 0.244, "largest_force_left_eV_per_angstrom": 0.107, "dopants": {"Yb": {"effective_coordination_number": 5.31, "oxygen_bond_angstrom": 2.224, "share_of_its_oxygens_on_Si": 0.42, "share_of_its_oxygens_on_Hf": 0.83}, "Zr": {"effective_coordination_number": 4.76, "oxygen_bond_angstrom": 2.072, "share_of_its_oxygens_on_Si": 0.36, "share_of_its_oxygens_on_Hf": 0.82}}, "Si_O_Si_bridges": 42, "oxygens_on_one_Si": 14, "O_O_bonds": 0}, "structure_from_the_learned_potentials": {"cell_angstrom": [10.5, 10.5, 28.0], "elements": "O O Si O O O O Si Si O O Si O O O Si O O Si Si Si O O Si O O O Si O O Si Si O O O O O Si Si O O O Si Si O O Si O O Si O O O O O O O O O Si O Si Si O O O O Si Si O O Si Hf O O O Hf Hf O O O Hf O Hf O Hf Hf O O Hf Hf O O O O Hf O O O O Hf Hf O Hf Hf O O O O O O O O O Hf Hf Hf Hf O O O O O Hf O O Hf O O O O Hf O O O Hf Hf O O O Hf O O O O O O Yb O Yb O Zr O Zr O", "tags": "10001011101011000110110111110011001110110101000100010101111001010000100011221212111121222222212221121212211211221112122212211111111212221122122111111111111", "positions_angstrom": [[8.765, 2.13, 10.778], [0.514, 7.755, 8.076], [7.578, 5.099, 6.114], [5.448, 2.96, 7.468], [7.286, 1.87, 12.957], [6.96, 9.418, 5.897], [8.415, 7.518, 11.659], [7.256, 2.201, 11.352], [3.444, 0.076, 9.474], [1.35, 4.02, 5.53], [9.091, 10.069, 11.221], [0.034, 3.964, 6.514], [0.667, 0.835, 10.758], [8.263, 0.222, 17.16], [3.249, 5.728, 5.76], [6.077, 6.374, 8.368], [7.47, 6.648, 5.54], [9.66, 6.114, 9.632], [9.617, 0.817, 10.333], [3.808, 7.034, 6.524], [5.418, 4.649, 10.735], [6.639, 3.648, 11.078], [5.039, 7.69, 5.695], [8.149, 2.173, 14.349], [2.991, 4.889, 14.376], [7.088, 9.035, 10.14], [6.311, 1.031, 10.714], [3.795, 5.769, 13.225], [6.71, 7.757, 7.801], [0.316, 5.029, 7.706], [6.214, 10.272, 9.661], [1.631, 10.309, 11.585], [4.504, 6.445, 7.898], [2.979, 3.756, 7.601], [8.792, 5.198, 12.267], [3.079, 0.273, 11.03], [0.249, 6.614, 11.995], [4.164, 3.02, 8.425], [9.335, 6.252, 11.195], [0.322, 0.047, 17.015], [4.05, 3.232, 5.277], [1.742, 6.349, 9.864], [5.555, 2.891, 5.862], [7.878, 9.037, 11.552], [9.461, 0.794, 8.708], [3.743, 1.508, 8.834], [9.966, 0.881, 7.178], [4.752, 9.654, 9.501], [0.534, 10.145, 6.866], [2.902, 4.169, 6.01], [2.411, 9.718, 8.605], [6.019, 5.97, 9.951], [6.595, 4.036, 5.35], [4.566, 4.925, 12.064], [0.008, 2.388, 6.902], [6.953, 9.45, 12.773], [4.9, 6.634, 13.976], [2.799, 6.763, 12.37], [1.608, 10.483, 13.163], [0.559, 6.25, 8.716], [9.084, 4.483, 5.948], [7.187, 9.257, 17.459], [1.488, 8.949, 7.52], [4.42, 3.875, 9.74], [8.576, 0.774, 6.368], [6.12, 1.372, 5.687], [6.996, 5.216, 7.649], [7.029, 0.372, 6.623], [1.639, 7.138, 11.331], [2.605, 8.134, 6.634], [6.599, 0.377, 8.247], [6.583, 7.89, 6.177], [6.834, 4.726, 15.678], [8.009, 9.077, 19.052], [6.52, 5.551, 22.715], [1.601, 0.303, 20.909], [1.834, 3.624, 18.554], [2.712, 9.05, 21.191], [1.187, 8.977, 15.414], [9.378, 3.801, 20.71], [5.408, 5.794, 16.678], [1.608, 8.923, 17.473], [9.282, 1.036, 14.526], [9.143, 3.836, 18.572], [4.078, 2.053, 22.679], [2.74, 10.109, 14.757], [0.126, 0.3, 22.296], [4.131, 0.304, 20.715], [9.327, 2.053, 22.67], [2.715, 2.053, 21.199], [7.962, 5.55, 21.187], [9.325, 5.556, 22.666], [6.522, 9.046, 22.715], [4.83, 2.195, 17.167], [1.269, 2.051, 22.723], [5.377, 0.297, 22.3], [4.129, 3.8, 20.715], [3.115, 9.081, 18.963], [6.751, 9.383, 15.708], [6.848, 3.798, 20.908], [5.625, 7.6, 15.519], [5.376, 7.298, 22.293], [3.011, 10.446, 16.794], [5.376, 3.799, 22.301], [7.964, 2.05, 21.192], [7.585, 3.69, 17.259], [2.736, 5.39, 19.025], [1.599, 3.801, 20.909], [5.98, 0.013, 18.103], [8.447, 5.687, 19.022], [9.376, 7.3, 20.704], [6.848, 0.299, 20.905], [8.622, 8.312, 16.893], [5.52, 3.791, 14.622], [6.8, 1.756, 17.376], [0.124, 3.801, 22.298], [9.425, 7.503, 18.577], [2.712, 5.552, 21.193], [1.268, 5.553, 22.717], [9.38, 0.304, 20.708], [9.394, 8.377, 14.064], [4.126, 7.298, 20.709], [6.521, 2.047, 22.719], [4.016, 0.427, 18.445], [8.093, 1.996, 19.052], [0.251, 4.639, 17.678], [9.723, 0.447, 18.636], [6.936, 1.657, 15.378], [3.872, 1.34, 14.468], [3.003, 7.273, 16.727], [2.467, 3.868, 16.681], [0.123, 7.3, 22.29], [0.196, 9.113, 19.021], [1.595, 7.301, 20.898], [4.078, 9.049, 22.665], [7.962, 9.05, 21.185], [9.184, 6.442, 13.889], [4.404, 9.115, 14.589], [6.846, 7.3, 20.898], [1.27, 9.048, 22.715], [1.588, 5.765, 16.258], [9.328, 9.051, 22.66], [4.077, 5.553, 22.67], [2.844, 1.955, 19.078], [0.136, 2.311, 18.727], [0.195, 5.826, 14.942], [1.472, 8.736, 11.137], [5.928, 0.112, 14.113], [8.398, 3.728, 14.641], [4.305, 6.89, 18.397], [5.969, 8.07, 17.615], [3.919, 3.097, 15.396], [0.558, 7.136, 17.454], [9.603, 9.732, 15.443], [7.438, 6.499, 14.974]]}, "structure_after_r2SCAN": {"cell_angstrom": [10.5, 10.5, 28.0], "elements": "O O Si O O O O Si Si O O Si O O O Si O O Si Si Si O O Si O O O Si O O Si Si O O O O O Si Si O O O Si Si O O Si O O Si O O O O O O O O O Si O Si Si O O O O Si Si O O Si Hf O O O Hf Hf O O O Hf O Hf O Hf Hf O O Hf Hf O O O O Hf O O O O Hf Hf O Hf Hf O O O O O O O O O Hf Hf Hf Hf O O O O O Hf O O Hf O O O O Hf O O O Hf Hf O O O Hf O O O O O O Yb O Yb O Zr O Zr O", "tags": "10001011101011000110110111110011001110110101000100010101111001010000100011221212111121222222212221121212211211221112122212211111111212221122122111111111111", "positions_angstrom": [[8.851, 2.107, 10.799], [0.514, 7.755, 8.076], [7.578, 5.099, 6.114], [5.448, 2.96, 7.468], [7.354, 1.902, 12.938], [6.96, 9.418, 5.897], [8.473, 7.494, 11.661], [7.327, 2.196, 11.326], [3.466, 0.064, 9.463], [1.35, 4.02, 5.53], [9.139, 10.031, 11.195], [0.034, 3.964, 6.514], [0.72, 0.786, 10.746], [8.396, 0.247, 17.112], [3.249, 5.728, 5.76], [6.077, 6.374, 8.368], [7.47, 6.648, 5.54], [9.672, 6.103, 9.629], [9.67, 0.787, 10.326], [3.808, 7.034, 6.524], [5.482, 4.631, 10.707], [6.72, 3.628, 10.97], [5.039, 7.69, 5.695], [8.267, 2.191, 14.308], [3.101, 4.842, 14.326], [7.121, 9.008, 10.135], [6.385, 1.003, 10.722], [3.895, 5.745, 13.198], [6.71, 7.757, 7.801], [0.316, 5.029, 7.706], [6.249, 10.252, 9.662], [1.684, 10.275, 11.596], [4.504, 6.445, 7.898], [2.979, 3.756, 7.601], [8.836, 5.158, 12.258], [3.127, 0.24, 11.029], [0.294, 6.575, 11.986], [4.164, 3.02, 8.425], [9.364, 6.215, 11.191], [0.465, 0.069, 16.959], [4.05, 3.232, 5.277], [1.759, 6.336, 9.845], [5.555, 2.891, 5.862], [7.926, 9.007, 11.541], [9.461, 0.794, 8.708], [3.743, 1.508, 8.834], [9.966, 0.881, 7.178], [4.779, 9.647, 9.493], [0.534, 10.145, 6.866], [2.902, 4.169, 6.01], [2.411, 9.718, 8.605], [6.042, 5.979, 9.948], [6.595, 4.036, 5.35], [4.691, 4.884, 12.072], [0.008, 2.388, 6.902], [7.019, 9.427, 12.772], [4.98, 6.638, 13.951], [2.869, 6.697, 12.331], [1.673, 10.463, 13.173], [0.559, 6.25, 8.716], [9.084, 4.483, 5.948], [7.317, 9.284, 17.393], [1.488, 8.949, 7.52], [4.441, 3.881, 9.734], [8.576, 0.774, 6.368], [6.12, 1.372, 5.687], [6.996, 5.216, 7.649], [7.029, 0.372, 6.623], [1.691, 7.099, 11.324], [2.605, 8.134, 6.634], [6.599, 0.377, 8.247], [6.583, 7.89, 6.177], [6.95, 4.736, 15.641], [8.139, 9.082, 18.99], [6.68, 5.554, 22.635], [1.761, 0.306, 20.829], [1.966, 3.621, 18.518], [2.872, 9.053, 21.111], [1.309, 8.961, 15.39], [9.538, 3.804, 20.63], [5.549, 5.832, 16.611], [1.73, 8.916, 17.433], [9.4, 1.047, 14.454], [9.272, 3.838, 18.513], [4.238, 2.056, 22.599], [2.863, 10.095, 14.731], [0.286, 0.303, 22.216], [4.291, 0.307, 20.635], [9.487, 2.056, 22.59], [2.875, 2.056, 21.12], [8.122, 5.553, 21.107], [9.485, 5.559, 22.586], [6.682, 9.049, 22.636], [4.956, 2.165, 17.132], [1.429, 2.054, 22.643], [5.537, 0.3, 22.22], [4.289, 3.803, 20.636], [3.25, 9.081, 18.906], [6.889, 9.416, 15.648], [7.008, 3.801, 20.828], [5.795, 7.618, 15.438], [5.536, 7.301, 22.213], [3.139, 10.417, 16.75], [5.536, 3.802, 22.221], [8.124, 2.053, 21.113], [7.705, 3.699, 17.211], [2.873, 5.4, 18.97], [1.759, 3.804, 20.83], [6.114, 0.019, 18.045], [8.595, 5.687, 18.961], [9.536, 7.303, 20.624], [7.008, 0.302, 20.826], [8.756, 8.332, 16.83], [5.632, 3.778, 14.627], [6.927, 1.771, 17.33], [0.284, 3.804, 22.219], [9.538, 7.517, 18.516], [2.872, 5.556, 21.113], [1.428, 5.556, 22.637], [9.54, 0.308, 20.628], [9.528, 8.354, 14.036], [4.286, 7.301, 20.629], [6.681, 2.05, 22.639], [4.154, 0.434, 18.373], [8.232, 2.006, 18.993], [0.39, 4.647, 17.659], [9.86, 0.461, 18.568], [7.072, 1.672, 15.351], [3.959, 1.33, 14.436], [3.088, 7.267, 16.703], [2.6, 3.886, 16.663], [0.283, 7.303, 22.211], [0.312, 9.122, 18.947], [1.755, 7.304, 20.819], [4.238, 9.052, 22.586], [8.122, 9.052, 21.105], [9.317, 6.429, 13.856], [4.532, 9.13, 14.556], [7.006, 7.303, 20.818], [1.43, 9.05, 22.636], [1.676, 5.773, 16.271], [9.488, 9.054, 22.581], [4.237, 5.556, 22.591], [2.976, 1.952, 19.01], [0.262, 2.32, 18.662], [0.311, 5.828, 14.931], [1.53, 8.699, 11.164], [6.031, 0.15, 14.086], [8.515, 3.743, 14.617], [4.431, 6.915, 18.325], [6.098, 8.092, 17.529], [3.999, 3.106, 15.344], [0.66, 7.138, 17.426], [9.74, 9.741, 15.386], [7.565, 6.498, 14.924]]}, "run_times": ["melt and quench of 2 cells with the learned potential PET-MAD, 64 runs (155 atoms): 2,494 to 3,785 s each on 4 vCPUs (AMD EPYC, Intel Xeon).", "r²SCAN relaxation in VASP, 128 runs (155 atoms): 905 to 5,719 s each on 16 vCPUs (AMD EPYC, Intel Xeon).", "HSE06 single point in VASP, 4 runs (155 atoms): 1,157 to 1,692 s each on 16 vCPUs (AMD EPYC, Intel Xeon)."]}